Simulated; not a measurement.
{"formula": "V12RuSi3", "space_group": "Pmmm", "property": "electric field gradients and quadrupole couplings", "method": {"name": "r²SCAN", "program": "dft", "known_error": "In our tests on 74 crystals, 83 quadrupole couplings of various elements lay typically 10% from the measured ones, and within 25% four times in five, though small ones can be far off."}, "notes": ["The gradients are for atoms at rest. Vzz is the tensor's principal value of largest size. A coupling is the size of eQVzz/h, for the isotope's tabulated quadrupole moment Q (Stone, IAEA, INDC(NDS)-0833, 2021). A site's number counts its element's sites in the structure's order."], "caution": "Some of these results are doubtful; see the notes after them.", "structure": {"cell": {"a": 4.693, "b": 4.69, "c": 9.385}, "sites": [["V", "2m", 0, 0.2492, 0], ["V", "2n", 0, 0.2465, 0.5], ["V", "2s", 0.5, 0, 0.121], ["V", "2s", 0.5, 0, 0.3706], ["V", "4x", 0.2504, 0.5, 0.2513], ["Ru", "1f", 0.5, 0.5, 0], ["Si", "1h", 0.5, 0.5, 0.5], ["Si", "2q", 0, 0, 0.252]], "relaxed_in": "r²SCAN", "starting_structure": "a calculated one from the Alexandria database"}, "values": {"sites": {"V1": {"Vzz_1e21_V_per_m2": -2.95, "asymmetry": 0.43, "Vzz_axis": "along a", "isotope": "51V", "quadrupole_coupling_size_MHz": 3.7, "highest_NQR_line_MHz": 0.779}, "V2": {"Vzz_1e21_V_per_m2": 3.39, "asymmetry": 0.11, "Vzz_axis": "along b (towards a neighbouring V)", "isotope": "51V", "quadrupole_coupling_size_MHz": 4.26, "highest_NQR_line_MHz": 0.912}, "V3": {"Vzz_1e21_V_per_m2": 3.8, "asymmetry": 0.95, "Vzz_axis": "along c (towards a neighbouring V)", "isotope": "51V", "quadrupole_coupling_size_MHz": 4.78, "highest_NQR_line_MHz": 0.925}, "V4": {"Vzz_1e21_V_per_m2": -0.83, "asymmetry": 0.78, "Vzz_axis": "along b", "isotope": "51V", "quadrupole_coupling_size_MHz": 1.04, "highest_NQR_line_MHz": 0.208}, "V5": {"Vzz_1e21_V_per_m2": 2.58, "asymmetry": 0.52, "Vzz_axis": "along a (towards a neighbouring V)", "isotope": "51V", "quadrupole_coupling_size_MHz": 3.24, "highest_NQR_line_MHz": 0.674}, "Ru": {"Vzz_1e21_V_per_m2": 2.2, "asymmetry": 0.34, "isotope": "101Ru", "quadrupole_coupling_size_MHz": 24.5, "highest_NQR_line_MHz": 7.19}, "Si1": {"Vzz_1e21_V_per_m2": 0.33, "asymmetry": 0.61}, "Si2": {"Vzz_1e21_V_per_m2": 0.02}}}, "ground_state": {"method": "r²SCAN", "program": "dft", "energy_above_hull_meV_per_atom": 11, "magnetic_order": "none"}, "notes_on_the_results": {"notes": ["By Löwdin's projections, V1's d orbitals hold 4.02 electrons, and dxy + dx²−y² − (dxz + dyz)/2 − dz² is +0.11, with z along the axis of Vzz; V2's d orbitals hold 4.08 electrons, and dxy + dx²−y² − (dxz + dyz)/2 − dz² is −0.14, with z along the axis of Vzz; V3's d orbitals hold 4.05 electrons, and dxy + dx²−y² − (dxz + dyz)/2 − dz² is −0.29, with z along the axis of Vzz. These counts move charge from anions to cations, so they compare only between sites with like neighbours, and to about 0.03 electron. A positive imbalance makes Vzz more positive, but uneven p orbitals, which aren't counted, often outweigh it.", "At Ru, Si1 and Si2, a coarser mesh of k-points may change the gradient by up to a quarter, or by 0.04 × 10²¹ V/m² where it is small.", "At Si2 the asymmetry comes out as 0.22. Only Vzz is given as a value, and it shows only that the gradient is near zero, since in a metal so small a one may be mostly the k-mesh's noise.", "Where the asymmetry is near 1, Vzz's sign and axis say little."]}, "run_times": {"this_property": ["r²SCAN single point with electric field gradients, 2 runs (16 atoms): 11 s (448 k-points) and 20 s (900 k-points) on 16 vCPUs (AMD EPYC).", "r²SCAN single point (16 atoms, 448 k-points): 25 s on 16 vCPUs (AMD EPYC).", "Together these used 15 vCPU-minutes."]}}